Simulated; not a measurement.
{"formula": "SrIrPdSi2", "space_group": "I-4m2", "property": "relaxed structure and formation energy", "method": {"name": "r²SCAN", "program": "dft", "known_error": "On alloys and other crystals with few anions or none in our tests, it missed measured formation enthalpies by 0.05 eV per atom and volumes by 1.5% on average. Its competing phases and elements may have used any of our builds. Put on one zero, their energies agreed within 0.13 meV per atom in nine of ten, but about one magnetic run in fifty ended in another state."}, "notes": ["A learned potential took the relaxation's first steps, and DFT finished it. No distortion of lower symmetry was looked for, except any that an order of spins or orbitals brings, so the crystal may be unstable against one.", "The values with spin–orbit coupling rest on a further run, with no atom moved. All the others leave it out.", "The hull is built from a list of measured and predicted phases of these elements, in the same method. Most of those were relaxed by a learned potential and then loosely by DFT, which in a few left the potential's cell as it was.", "In our tests the cohesive energies of 22 transition metals missed by 0.4 eV per atom on average, and a compound carries its elements' errors in proportion.", "The states at the Fermi level are averaged over about 0.1 eV.", "Our list of phases has no other structure of this formula, so none was compared."], "structure": {"cell": {"a": 4.183, "c": 10.357}, "sites": [["Sr", "2a", 0, 0, 0], ["Ir", "2c", 0, 0.5, 0.25], ["Pd", "2d", 0, 0.5, 0.75], ["Si", "4e", 0, 0, 0.3698]], "relaxed_in": "r²SCAN", "before_relaxation": {"source": "a calculated one from the Open Quantum Materials Database", "space_group": "I-4m2", "cell": {"a": 4.231, "c": 10.237}, "sites": [["Sr", "2a", 0, 0, 0], ["Ir", "2c", 0, 0.5, 0.25], ["Pd", "2d", 0, 0.5, 0.75], ["Si", "4e", 0, 0, 0.3712]]}}, "values": {"formation_energy_eV_per_atom": -0.809, "energy_above_hull_meV_per_atom": 52, "cohesive_energy_eV_per_atom": 5.28, "band_gap_eV": 0.0, "states_at_fermi_level_per_eV_per_atom": 0.57, "unenhanced_sommerfeld_coefficient_mJ_per_K2_per_mol_of_atoms": 1.34, "density_g_per_cm3": 8.11, "volume_Å3_per_atom": 18.12, "magnetic_order": "none", "formation_energy_with_spin_orbit_eV_per_atom": -0.803, "band_gap_with_spin_orbit_eV": 0.0, "states_at_fermi_level_with_spin_orbit_per_eV_per_atom": 0.56, "dimensions_of_bonding": 3, "is_polar": false, "nearest_neighbours_Å": {"Ir–Si": 2.43, "Pd–Si": 2.43, "Sr–Si": 3.25}, "neighbours": {"Sr": "8 Si at 3.25 Å, 4 Ir at 3.33 Å and 4 Pd at 3.33 Å [2 more Si at 3.83 Å]", "Ir": "4 Si at 2.43 Å, 4 Pd at 2.96 Å and 4 Sr at 3.33 Å", "Pd": "4 Si at 2.43 Å, 4 Ir at 2.96 Å and 4 Sr at 3.33 Å", "Si": "2 Ir at 2.43 Å, 2 Pd at 2.43 Å, 1 Si at 2.70 Å and 4 Sr at 3.25 Å [1 more Sr at 3.83 Å]"}, "lowest_mixture_of_other_formulas": [{"formula": "SrIr2Si2", "space_group": "I4/mmm", "share_of_atoms": 0.5, "formation_energy_eV_per_atom": -0.959, "structure_is_by_analogy": true}, {"formula": "SrPd2Si2", "space_group": "I4/mmm", "share_of_atoms": 0.5, "formation_energy_eV_per_atom": -0.763, "structure_is_from": "the Materials Project"}], "energy_above_that_mixture_meV_per_atom": 52}, "notes_on_the_results": {"notes": ["The formation energy is relative to fcc Sr (ferromagnetic in r²SCAN, unlike the real metal; the moments lower that metal by about 8 meV per Sr atom), fcc Ir, fcc Pd (ferromagnetic in r²SCAN, unlike the real metal; the moments lower that metal by about 10 meV per Pd atom) and diamond Si.", "No lower state came from starting with parallel or opposed spins."]}, "run_times": {"relaxation_and_ground_state": ["The learned potential PET-MAD, first guess at the structure, which DFT may not use (5 atoms): 17 s on 4 vCPUs (AMD EPYC).", "r²SCAN single point, 10 runs: from 7 s (5 atoms, 392 k-points, light settings) to 27 s (10 atoms, 200 k-points, spin-polarised, light settings) on 4 vCPUs (AMD EPYC), summing to 2.0 min.", "r²SCAN single point (10 atoms, 288 k-points, spin-polarised, light settings): 12 s on 16 vCPUs (AMD EPYC).", "r²SCAN relaxation (5 atoms, 400 k-points, 5 steps): 11 s on 4 vCPUs (AMD EPYC).", "r²SCAN single point with band energies (5 atoms, 512 k-points, bands at 210 k-points): 19 s on 4 vCPUs (AMD EPYC).", "r²SCAN single point with density of states (5 atoms, 243 k-points, 1,944-point k-mesh for the density of states): 14 s on 4 vCPUs (AMD EPYC).", "r²SCAN+SOC single point with density of states (5 atoms, 243 k-points, 1,944-point k-mesh for the density of states): 15 s on 16 vCPUs (AMD EPYC).", "Together these used 19 vCPU-minutes."]}}